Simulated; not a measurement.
{"step": "cyclo[CH(SiCl2)CHCHCHCH]* → cyclo[CH(SiCl)CHCHCHCH]* + Cl*", "face": "Ti₅Si₃(0001)", "about": "Part of a network of reactions for the thermal atomic layer deposition of Ti5Si3 on itself. The slab was cut from the crystal at rev-vdW-DF2's lattice (a = 7.444, c = 5.105 Å), and is 7.7 Å thick, with its lowest 53% of atoms held and Si and Ti outermost. In rev-vdW-DF2 it had the lowest surface energy of 13 endings of 3 low-index faces that aren't polar, each in its smallest cell, at chemical potentials midway between those of the film's equilibria with its two neighbouring solids. It's a magnet in rev-vdW-DF2, with up to 0.3 μB on an atom, and the learned potentials that proposed its structures take no spin. In rev-vdW-DF2's tests of this slab with Cl, CO and an adatom, a finer k-mesh than the energies' moved an energy of adsorption by up to 0.005 eV (0.2%), and more held layers by 0.08 eV (3.8%), where the percentages are of those energies' mean size. The moments lie in the slab's held underside, and the calculated crystal has none. They vary by a few μB a cell with the method and the k-mesh, at little cost in energy. r²SCAN+rVV10 would make the clean slab a stronger magnet, and 10 meV an atom lower than without spin, but that state isn't used.", "method": "Plane-wave PAW DFT in our DFT code. rev-vdW-DF2 made the structures and vibrations, from starts that learned potentials proposed, and r²SCAN+rVV10, optB88-vdW and RPBE are single points on those structures. optB88-vdW is close kin to rev-vdW-DF2, so their agreement shows little, and RPBE has no dispersion, so it binds large fragments too weakly. A star marks what is adsorbed. Each fragment is alone in its cell on a clean face, where a film that grows is crowded and rough. Energies are electronic, with no zero-point energy unless they say so. The slab is Ti54Si36, with its lowest 48 atoms held, in a cell of 1.44 nm² by 25 Å, with a dipole correction. Its k-mesh is 2×2 shifted for structures and 3×3 shifted for energies, which are extrapolated from a Gaussian smearing of 0.2 eV. Each energy had a search for lower electronic states. rev-vdW-DF2's also tested for a magnet, and the other methods have spin only where it found one. Wavenumbers are with the slab held still, so by the reduced mass the stretch of a bond to one of its atoms is too low, by up to about half where that atom is much the lighter. Reactants and products are each at their lowest found, and apart, from runs that aren't among those timed here. Atoms count as bonded within 1.22 times the sum of their covalent radii plus 0.1 Å, and hollows of different stacking aren't told apart.", "search": "The learned potential PET-MAD began 18 scans and 40 guesses with the bonds half made, and refined the lowest, which it also tried at 24 other places. Another learned potential climbed from 32 copies of the lowest tops. DFT tried 3 of the lowest paths, and a lower one may exist. Moves between sites and conformers are taken to be faster than the step. One calculator jumped between all these structures, which is the likely cause of any warning on its trajectory's energy.", "known_errors": ["Against 15 barriers of small molecules on Ru, Rh, Ir and NiAl, derived from measurements (three are those of functionals that match molecular beams, one of them RPBE), the mean absolute error was 0.41 eV (46% of the mean size) in rev-vdW-DF2, 0.50 (55%) in r²SCAN+rVV10, 0.35 (39%) in optB88-vdW and 0.16 (18%) in RPBE. On average rev-vdW-DF2 put the 7 from the gas 0.56 eV (77%) too low, the 5 splittings on the surface 0.29 eV (31%) too low and the 3 recombinations 0.28 eV (22%) too high. In rev-vdW-DF2, 29 differences between them of over 0.2 eV (0.87 on average) were 58% off, and 86% had the right sign. So rev-vdW-DF2 missed our pass mark (0.2 eV and 25%, with differences under 50% off and 85% right in sign). RPBE met it. Trends between faces are barely tested. No measured case had a halogen, a precursor or a large ligand, or was on Mo or a silicide.", "A random 162 steps were searched again on PET-MAD alone, about three times as hard and from another seed. In rev-vdW-DF2 its top was over 0.1 eV lower (about 14% of a typical barrier) in 24, and that much higher in 11. Only 10 of the lower ones were converged saddles that lead to the products, and those were at most 0.5 eV lower.", "As a test of the program alone, VASP made r²SCAN+rVV10 single points on the same structures for 1099 steps of smaller fragments without spin. Its barriers differed from our DFT code's by a mean 0.004 eV (0.6% of their mean size), and by at most 0.03."], "outcome": "On the lowest proposed path DFT couldn't converge this step's saddle, so the barrier is only an estimate, which may be too high or too low. The top is no stationary point: DFT relaxed it with its reacting coordinates held where PET-MAD's path was highest, and with springs on any other bond within the adsorbate that was about to part. ", "reaction_energy_eV": {"rev-vdW-DF2": -1.09, "r²SCAN+rVV10": -1.2, "optB88-vdW": -1.06, "RPBE": -0.96, "range": "0.24 eV, 22% of their mean size (0.14 eV without RPBE)", "signs": "agree"}, "in_rev-vdW-DF2": {"apart": {"cyclo[CH(SiCl2)CHCHCHCH]*": "Cl to 1 Ti (×2); Si to 3 Si and 3 Ti; C to 1 Si and 2 Ti; C to 2 Ti; C to 1 Ti (×2)", "Cl*": "Cl to 3 Ti", "cyclo[CH(SiCl)CHCHCHCH]*": "Cl to 1 Ti; Si to 2 Si and 3 Ti; C to 1 Ti (×2); C to 3 Ti; C to 1 Si and 1 Ti"}, "at_the_top": {"bonds_to_the_slab_Å": {"Cl1–Ti(s)": [2.37], "Si2–Ti(s)": [2.45, 3.02, 3.14], "Si2–Si(s)": [2.56, 2.8], "Cl3–Ti(s)": [2.46], "C8–Ti(s)": [2.28], "C10–Ti(s)": [2.37, 2.49, 2.5], "C12–Ti(s)": [2.14]}, "own_bonds_Å": {"Cl1–Si2": 2.58, "Si2–Cl3": 2.53, "Si2–C4": 1.98, "C4–C6": 1.5, "C6–C8": 1.38, "C8–C10": 1.49, "C4–C12": 1.51, "C10–C12": 1.51}, "bader_charge_e": -1.73, "bader_charges_e": {"Cl1": -0.63, "Si2": 0.87, "Cl3": -0.64, "C4": -0.53, "C6": -0.05, "C8": -0.21, "C10": -0.43, "C12": -0.29}, "work_function_eV": {"clean": 4.54, "with_it": 4.38}, "d_band_centre_of_the_bonded_atoms_when_clean_eV": 0.99, "moment_of_the_cell_μB": {"clean": 2.07, "with_it": 1.09}, "largest_move_of_a_slab_atom_Å": 0.4, "wavenumbers_cm-1": "43i 61 86 93 117 141 147 185 205 234 261 279 306 326 427 513 612 649 708 720 772 856 869 876 928 988 1003 1029 1061 1120 1178 1210 1292 1433 2688 2892 3029 3048 3116", "structure_Å": "Cl1 0.00 0.00 2.38; Si2 2.31 -0.31 1.27; Cl3 2.50 -2.53 2.47; C4 3.05 1.06 2.50; H5 3.06 0.63 3.52; C6 2.36 2.39 2.52; H7 1.35 2.54 2.91; C8 3.22 3.41 2.20; H9 3.05 4.48 2.41; C10 4.48 2.86 1.60; H11 5.41 3.39 1.94; C12 4.40 1.39 1.90; H13 5.28 0.89 2.32; Ti(s) -0.40 0.25 0.06; Ti(s) 2.30 -0.68 -1.15; Ti(s) 4.50 1.37 -0.23; Si(s) 4.47 -1.47 -0.07; Si(s) 1.86 1.64 -0.32; Ti(s) 2.72 -3.36 0.16; Ti(s) 2.87 3.89 0.00; Ti(s) 5.95 3.91 -0.12"}}, "notes": ["In rev-vdW-DF2, r²SCAN+rVV10, optB88-vdW, RPBE the top lies below the reactants or the products, so the barrier is only the rise to the higher of those."], "doubts": ["Some of these results are doubtful; see the notes after them."], "notes_on_the_results": {"doubts": ["cyclo[CH(SiCl2)CHCHCHCH]* has no spin in r²SCAN+rVV10, which would make the slab a stronger magnet. Its energy includes rev-vdW-DF2's change with spin less the clean slab's, of -0.06 eV.", "cyclo[CH(SiCl2)CHCHCHCH]* had the program's warning on its electronic state: changed order, unconfirmed state.", "Cl* has no spin in r²SCAN+rVV10, which would make the slab a stronger magnet. Its energy includes rev-vdW-DF2's change with spin less the clean slab's, of -0.03 eV.", "Cl* had the program's warning on its electronic state: unconfirmed state.", "cyclo[CH(SiCl)CHCHCHCH]* has no spin in r²SCAN+rVV10, which would make the slab a stronger magnet. Its energy includes rev-vdW-DF2's change with spin less the clean slab's, of -0.04 eV.", "cyclo[CH(SiCl)CHCHCHCH]* had the program's warning on its electronic state: changed order, unconfirmed state.", "The top has no spin in r²SCAN+rVV10, which would make the slab a stronger magnet. Its energy includes rev-vdW-DF2's change with spin less the clean slab's, of -0.04 eV.", "The top had the program's warning on its electronic state: changed order, unconfirmed state."]}, "run_times": ["a search for a fragment's poses with the learned potential PET-MAD (103 atoms): 1,040 s on 16 vCPUs (AMD EPYC).", "a search for a step's saddles with the learned potential PET-MAD (103 atoms): 928 s on 16 vCPUs (Intel Xeon).", "rev-vdW-DF2 search for a saddle and its ends in our DFT code, with the learned potential PET-MAD choosing the steps (103 atoms): 12,132 s on 16 vCPUs (Intel Xeon).", "rev-vdW-DF2 relaxation of a slab in our DFT code (90 atoms): 360 s on 16 vCPUs (AMD EPYC).", "rev-vdW-DF2 single point on a slab in our DFT code, with a search for lower electronic states, 4 runs (90 to 103 atoms): 38 to 9,352 s each on 16 vCPUs (AMD EPYC, Intel Xeon).", "r²SCAN+rVV10 single point on a slab in our DFT code, with a search for lower electronic states, 2 runs (90 to 103 atoms): 216 to 334 s each on 16 vCPUs (AMD EPYC, Intel Xeon).", "optB88-vdW single point on a slab in our DFT code, with a search for lower electronic states (90 atoms): 889 s on 16 vCPUs (AMD EPYC).", "RPBE single point on a slab in our DFT code, with a search for lower electronic states (90 atoms): 1,175 s on 16 vCPUs (AMD EPYC).", "searches for saddles and their ends with a learned potential, and not DFT (103 atoms): 10 s on one shared H100.", "rev-vdW-DF2 single point on a slab in our DFT code, with a search for lower electronic states (103 atoms): 864 s on 32 vCPUs (AMD EPYC).", "optB88-vdW single point on a slab in our DFT code, with a search for lower electronic states (103 atoms): 892 s on 32 vCPUs (Intel Xeon).", "RPBE single point on a slab in our DFT code, with a search for lower electronic states (103 atoms): 666 s on 32 vCPUs (AMD EPYC).", "rev-vdW-DF2 force constants of an adsorbate by finite differences in our DFT code, 3 runs (103 atoms): 2,221 to 3,721 s each on 16 vCPUs (Intel Xeon)."]}